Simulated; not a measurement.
{"formula": "BaNb8O14", "space_group": "Pbam", "property": "band gap", "method": {"name": "HSE06, without phonons or spin–orbit coupling, but for the values that name the coupling", "program": "dft"}, "structure": {"cell": {"a": 9.378, "b": 10.283, "c": 5.956}, "sites": [["Ba", "2a", 0, 0, 0], ["Nb", "4g", 0.119, 0.3351, 0], ["Nb", "4h", 0.1184, 0.8367, 0.5], ["Nb", "8i", 0.1238, 0.5763, 0.2311], ["O", "2b", 0, 0, 0.5], ["O", "2d", 0, 0.5, 0.5], ["O", "4g", 0.2431, 0.1553, 0], ["O", "4h", 0.2305, 0.6788, 0.5], ["O", "8i", 0.0063, 0.7534, 0.2477], ["O", "8i", 0.2435, 0.9126, 0.2508]], "relaxed_in": "r²SCAN", "starting_structure": "a calculated one from the Materials Project"}, "values": {"band_gap_eV": 0.86, "gap_type": "direct", "valence_top_at": "Γ", "conduction_bottom_at": "Γ", "least_direct_gap_eV": 0.86, "band_gap_with_spin_orbit_eV": 0.86}, "ground_state": {"method": "r²SCAN", "program": "dft", "energy_above_hull_meV_per_atom": 0, "band_gap_eV": 0.33, "magnetic_order": "none"}, "notes_on_the_results": {"notes": ["Spin–orbit coupling doesn't change the gap in r²SCAN on this structure, and so is taken not to change HSE06's."], "on_the_method": {"known_error": "In our tests on 27 semiconductors to which it gave under 1 eV, HSE06 missed the measured gap by 0.2 eV on average."}}, "run_times": {"this_property": ["HSE06 single point with band energies (46 atoms, 45 k-points, bands at 1 k-point): 8.6 min on 32 vCPUs (Intel Xeon).", "HSE06 single point (46 atoms, 45 k-points): 6.8 min on 32 vCPUs (Intel Xeon).", "r²SCAN+SOC single point with band energies (46 atoms, 45 k-points, with a search for the band edges): 70 min on 16 vCPUs (Intel Xeon).", "Together these used 27 vCPU-hours.", "Of these, the runs added for a study of the band edges with spin–orbit coupling used 19 vCPU-hours."]}}